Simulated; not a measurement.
{"formula": "PbN2Cl2", "space_group": "C2/m", "property": "orbital make-up of the electronic states", "method": {"name": "r²SCAN+rVV10, with Löwdin's projections of the states", "program": "our DFT code", "known_error": "In our tests on 61 crystals, our DFT code and VASP agreed within 0.05 eV on a centre and 1 point on a share nine times in ten, but another choice of orbitals often changes a share by 10 to 60% of itself, and typically moves a centre by 0.1 eV, or by 0.3 for an early metal's d and 0.7 for a metal's p."}, "notes": ["Our DFT code projects the states on free atoms' orbitals, made orthogonal by Löwdin's method, and our own script averages over energy, so counts and shares are approximate.", "A shell's centre is the mean energy of the middle 80% of its filled states, over all its element's atoms, and its marks are the means around their 10% and 90% points. Its count includes its share of the bonds, so a formally empty shell has one too.", "What a shell has below the lowest energy that is counted, as in the 2s bands of N, O and F, is left out, so its count can be short.", "Energies are from the valence-band top, and states are counted down to −12 eV, or −17 for Pb 6s. A shell may have gaps between its marks, so its centre is a mean and needn't be a level. Weight in a distant band can pull a mark far out, and the centre too.", "The shares of the highest filled and the lowest empty state are means over any states that are degenerate with them. Those within 0.3 eV can differ, since a flatter band nearby can outweigh that state.", "The rest of the states lies in shells that aren't named, such as most elements' outer s, or in no orbital, as between the atoms.", "These states are calculated without spin–orbit coupling, which would split Pb 6p.", "The remaining notes are on the crystal's structure and ground state.", "Without spin–orbit coupling, the gap in r²SCAN+rVV10 of a halide of Tl or Pb is typically about 10% too narrow.", "With spin–orbit coupling a gap in r²SCAN+rVV10 is usually too narrow, so it needn't be nearer the real one than the gap without."], "structure": {"cell": {"a": 7.495, "b": 4.347, "c": 8.725, "beta": 99.26}, "sites": [["Pb", "2a", 0, 0, 0], ["N", "4i", 0.0468, 0, 0.458], ["Cl", "4i", 0.3658, 0, 0.1715]], "relaxed_in": "r²SCAN+rVV10", "starting_structure": "a calculated one from the Alexandria database"}, "values": {"filled_shells": {"Pb 6s": {"electrons_per_atom": 2.0, "centre_eV": -5.77, "lower_mark_eV": -7.4, "upper_mark_eV": -0.2}, "Pb 6p": {"electrons_per_atom": 1.0, "centre_eV": -2.48, "lower_mark_eV": -3.1, "upper_mark_eV": -1.9}, "N 2p": {"electrons_per_atom": 3.0, "centre_eV": -4.65, "lower_mark_eV": -6.4, "upper_mark_eV": -3.5}, "Cl 3p": {"electrons_per_atom": 5.5, "centre_eV": -1.67, "lower_mark_eV": -3.2, "upper_mark_eV": -0.5}}, "shares_within_0.3_eV_of_the_valence_band_top_percent": {"Cl 3p": 78, "Pb 6s": 21, "the rest": 1}, "shares_within_0.3_eV_of_the_conduction_band_bottom_percent": {"Pb 6p": 82, "N 2p": 3, "Cl 3p": 2, "the rest": 14}, "shares_of_the_highest_filled_state_percent": {"Cl 3p": 78, "Pb 6s": 21, "N 2p": 1, "the rest": 1}, "shares_of_the_lowest_empty_state_percent": {"Pb 6p": 81, "N 2p": 5, "the rest": 15}}, "ground_state": {"method": "r²SCAN+rVV10", "program": "our DFT code", "energy_above_hull_meV_per_atom": 66, "magnetic_order": "none"}, "run_times": {"this_property": ["Our DFT code, r²SCAN+rVV10 single point with density of states (5 atoms, 147 k-points, 1,575-point k-mesh for the density of states): 14 s on 16 vCPUs (Intel Xeon)."]}}